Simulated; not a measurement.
{"material": "amorphous SiO₂/largely crystalline HfO₂ with an oxide layer of 75% La and 25% Sn", "family": "dipole layers between amorphous silica and largely crystalline hafnia", "design": {"dopant": "Sn", "codopant": "La", "share": 75}, "added_cations_1e14_per_cm2": {"La": 5.44, "Sn": 1.81}, "method": "Learned potentials made this structure. NEP89 quenched the two films, and PET-MAD relaxed them, and then, with every mass set to 25 u, melted the middle of the stack at 5000 K, held it at 3200 K for 4.5 ps, cooled it to 1400 K in 9 ps and then to 100 K, and relaxed it. r²SCAN at 500 eV (PAW, Γ point, dipole correction) then relaxed it for up to 12 steps, towards 0.12 eV/Å. Atoms tagged 0 stayed where the potentials put them, and those tagged 2 moved as one body. The undoped stacks' and crystalline oxides' values were calculated beforehand in the DFT code, with the same PAW files. A threshold shift is the vacuum step of a blank, which is the same stack with a layer of HfO₂, less this stack's.", "check_against_measurements": "This method missed its check: for six elements, differences between mean shifts were 0.32 V off, where 0.25 was allowed and predicting no change gives 0.44. That supports a large change's direction, and not its size. The other quantities are unchecked. No measured shift was compared for Sn.", "limits": "There is no silicon channel, gate metal or fixed charge, and the layer was put at the interface by hand. The potentials have no explicit long-range electrostatics. PET-MAD's energies favour large dipoles more than r²SCAN's do, so it probably exaggerates differences between layers. The slab's free faces can set its gap. The melt's height is fixed by an assumed volume for each oxide, which the added thickness mostly repeats.", "note": "This is one small glass. Its step scatters from glass to glass by 0.6 to 1.2 V, depending on the layer, so only the mean of many is a prediction. A state's shares are as the DFT code divides it among the atoms, and another division would give other shares.", "zero_of_the_shifts": "The blank only adds HfO₂ to HfO₂, which should shift nothing, yet its vacuum step lies 0.26 ± 0.05 V from that of the stack with no layer, for an unknown cause. So the zero of these shifts is unsure by about that much, and those from the blank were mostly more negative than the measured ones.", "threshold_shift_of_all_cells_V": {"mean": -0.511, "standard_error": 0.065, "cells": 123, "mean_from_the_stack_with_no_layer": -0.237}, "r2SCAN": {"vacuum_step_hafnia_less_silica_eV": -1.192, "slab_gap_eV": 3.662, "highest_filled_state_shares": {"O": 0.95, "Si": 0.0, "Hf": 0.03, "La": 0.02, "Sn": 0.0}, "lowest_empty_state_shares": {"O": 0.58, "Si": 0.02, "Hf": 0.06, "La": 0.06, "Sn": 0.27}, "threshold_shift_V": -0.328, "largest_force_left_eV_per_angstrom": 0.137, "dopants": {"La": {"effective_coordination_number": 5.59, "oxygen_bond_angstrom": 2.436, "share_of_its_oxygens_on_Si": 0.36, "share_of_its_oxygens_on_Hf": 0.6}, "Sn": {"effective_coordination_number": 4.95, "oxygen_bond_angstrom": 2.03, "share_of_its_oxygens_on_Si": 0.22, "share_of_its_oxygens_on_Hf": 0.67}}, "Si_O_Si_bridges": 44, "oxygens_on_one_Si": 8, "O_O_bonds": 0}, "structure_from_the_learned_potentials": {"cell_angstrom": [10.5, 10.5, 30.0], "elements": "O Si O Si O O O Si O O Si Si O O Si Si O Si O Si O O O O O O Si O O Si Si O Si O O O O O O O O O Si O Si Si Si Si O O O O O O O O Si Si O O O O Si Si O O Si O O O O Si O O Hf O Hf O O O O O O O Hf Hf O Hf O O O O O O O O O O O Hf O Hf O O O Hf Hf O Hf O Hf O O O O Hf O O O O O Hf Hf Hf O Hf O Hf O O O O O Hf Hf O Hf Hf Hf O Hf O Hf O O O O O La La O Sn O O La O La La O Sn La O O O O", "tags": "100110101110011100010110001110011100100000011001011110001000101100111110121121111111111222122111222222212111222122212121222111112221211222211122111111111111111111111", "positions_angstrom": [[6.229, 9.031, 13.108], [8.084, 5.656, 6.909], [2.458, 1.23, 8.105], [0.554, 2.878, 13.308], [4.178, 5.927, 10.267], [4.621, 7.228, 5.814], [2.447, 3.075, 10.16], [8.967, 0.831, 7.493], [3.851, 8.156, 12.716], [5.704, 8.18, 10.659], [2.454, 1.88, 11.258], [7.81, 8.662, 7.11], [7.625, 8.585, 8.743], [8.854, 6.25, 11.345], [4.658, 5.282, 11.716], [6.599, 9.2, 9.824], [8.011, 5.58, 8.537], [2.859, 3.557, 6.076], [8.404, 7.239, 6.582], [7.338, 4.488, 14.64], [5.014, 1.647, 7.551], [8.216, 8.261, 16.846], [7.298, 6.012, 15.189], [6.356, 9.006, 6.478], [0.539, 3.223, 8.273], [4.599, 8.04, 8.277], [5.42, 2.181, 11.482], [9.121, 4.128, 10.432], [5.732, 6.35, 12.386], [5.016, 5.669, 6.228], [3.93, 6.607, 8.703], [7.373, 10.07, 10.952], [1.246, 7.372, 9.611], [3.544, 5.129, 12.944], [9.648, 1.973, 6.544], [4.716, 5.544, 7.806], [1.475, 0.768, 10.612], [10.43, 6.488, 9.261], [6.643, 5.344, 6.144], [5.637, 10.237, 9.067], [2.336, 6.854, 8.461], [2.965, 3.714, 7.687], [6.07, 1.26, 8.698], [0.009, 4.29, 12.646], [5.329, 7.938, 12.208], [10.417, 3.417, 6.754], [4.815, 8.59, 6.748], [9.955, 10.466, 12.744], [9.85, 0.458, 8.787], [9.915, 9.973, 11.218], [8.176, 3.61, 15.775], [2.013, 2.512, 12.672], [1.632, 7.119, 11.132], [3.967, 4.629, 5.481], [7.546, 1.38, 8.051], [0.984, 8.976, 9.353], [7.057, 10.328, 12.506], [3.644, 0.997, 6.963], [3.87, 9.921, 6.533], [9.304, 4.615, 6.524], [3.987, 1.411, 11.468], [1.226, 3.705, 5.772], [9.109, 5.674, 9.766], [9.073, 4.721, 11.983], [8.76, 9.914, 6.705], [3.258, 1.998, 5.716], [0.316, 10.314, 9.925], [8.421, 10.323, 13.383], [6.084, 2.147, 10.022], [7.982, 4.365, 13.123], [0.622, 3.011, 14.872], [2.073, 2.758, 8.639], [10.413, 2.538, 18.761], [3.081, 9.297, 22.697], [8.364, 9.615, 18.435], [3.859, 2.549, 15.94], [1.329, 8.183, 22.983], [9.865, 7.953, 19.182], [8.773, 10.495, 20.21], [6.296, 1.291, 12.581], [8.38, 6.032, 20.673], [10.476, 5.185, 18.683], [4.727, 2.706, 20.863], [10.384, 10.121, 18.04], [3.079, 1.224, 20.403], [3.099, 6.572, 20.295], [1.352, 7.894, 20.911], [10.079, 0.27, 24.086], [8.328, 4.368, 24.512], [4.827, 4.367, 24.519], [4.599, 5.469, 16.414], [8.331, 1.562, 24.461], [1.331, 9.622, 24.51], [4.686, 7.974, 20.728], [6.584, 0.303, 18.671], [1.557, 5.303, 20.691], [10.078, 9.298, 22.696], [8.328, 9.62, 24.512], [4.828, 6.81, 24.462], [3.08, 5.517, 24.088], [10.076, 1.52, 22.501], [3.081, 0.267, 24.088], [1.326, 6.812, 24.455], [2.205, 5.201, 15.254], [1.325, 1.563, 24.458], [9.993, 1.47, 20.431], [10.279, 6.409, 20.363], [1.477, 0.472, 16.149], [6.579, 0.268, 24.088], [3.081, 4.048, 22.697], [8.327, 2.932, 22.986], [8.229, 2.574, 20.821], [6.575, 4.049, 22.698], [3.081, 1.521, 22.506], [4.829, 9.618, 24.515], [1.447, 3.858, 19.232], [6.574, 6.771, 22.506], [5.887, 2.855, 18.404], [6.576, 9.299, 22.696], [1.416, 2.686, 20.892], [10.078, 6.77, 22.502], [8.328, 8.183, 22.986], [6.577, 5.517, 24.09], [2.446, 6.549, 16.758], [4.832, 5.444, 20.142], [1.164, 9.143, 19.25], [4.912, 7.789, 17.872], [5.122, 9.33, 19.087], [1.332, 4.37, 24.512], [3.08, 6.771, 22.504], [4.832, 1.561, 24.464], [1.238, 0.191, 20.537], [8.33, 6.809, 24.456], [3.124, 0.968, 16.992], [6.561, 6.608, 20.251], [10.08, 4.046, 22.696], [4.829, 8.181, 22.987], [1.33, 2.932, 22.984], [10.08, 5.518, 24.085], [6.808, 5.656, 18.426], [6.373, 1.728, 20.268], [5.876, 3.72, 14.608], [4.828, 2.93, 22.988], [6.577, 1.523, 22.504], [2.306, 7.535, 18.645], [2.757, 2.257, 18.629], [8.358, 0.497, 16.658], [5.296, 3.778, 11.715], [5.553, 7.852, 15.785], [10.071, 2.064, 16.546], [4.887, 0.253, 20.587], [3.91, 4.256, 14.867], [0.414, 9.491, 13.589], [3.234, 7.792, 15.502], [8.8, 6.047, 17.141], [10.149, 1.582, 12.868], [6.374, 1.698, 16.353], [1.982, 7.115, 13.309], [7.009, 8.406, 19.538], [5.043, 4.663, 18.247], [10.284, 9.2, 15.787], [2.971, 5.045, 18.417], [0.539, 7.12, 16.309], [3.09, 10.165, 18.788], [4.81, 10.437, 16.595]]}, "structure_after_r2SCAN": {"cell_angstrom": [10.5, 10.5, 30.0], "elements": "O Si O Si O O O Si O O Si Si O O Si Si O Si O Si O O O O O O Si O O Si Si O Si O O O O O O O O O Si O Si Si Si Si O O O O O O O O Si Si O O O O Si Si O O Si O O O O Si O O Hf O Hf O O O O O O O Hf Hf O Hf O O O O O O O O O O O Hf O Hf O O O Hf Hf O Hf O Hf O O O O Hf O O O O O Hf Hf Hf O Hf O Hf O O O O O Hf Hf O Hf Hf Hf O Hf O Hf O O O O O La La O Sn O O La O La La O Sn La O O O O", "tags": "100110101110011100010110001110011100100000011001011110001000101100111110121121111111111222122111222222212111222122212121222111112221211222211122111111111111111111111", "positions_angstrom": [[6.32, 9.066, 13.105], [8.084, 5.656, 6.909], [2.458, 1.23, 8.105], [0.466, 3.049, 13.267], [4.155, 5.961, 10.23], [4.621, 7.228, 5.814], [2.443, 3.092, 10.152], [8.967, 0.831, 7.493], [4.001, 8.176, 13.01], [5.669, 8.237, 10.705], [2.407, 1.934, 11.283], [7.81, 8.662, 7.11], [7.625, 8.585, 8.743], [8.78, 6.361, 11.299], [4.56, 5.326, 11.685], [6.596, 9.208, 9.834], [8.011, 5.58, 8.537], [2.859, 3.557, 6.076], [8.404, 7.239, 6.582], [6.968, 4.859, 14.514], [5.014, 1.647, 7.551], [7.479, 8.765, 16.637], [6.878, 6.411, 14.961], [6.356, 9.006, 6.478], [0.539, 3.223, 8.273], [4.599, 8.04, 8.277], [5.347, 2.216, 11.483], [9.01, 4.192, 10.459], [5.706, 6.329, 12.323], [5.016, 5.669, 6.228], [3.93, 6.607, 8.703], [7.366, 10.12, 10.934], [1.25, 7.376, 9.584], [3.355, 5.301, 12.806], [9.648, 1.973, 6.544], [4.716, 5.544, 7.806], [1.461, 0.79, 10.628], [10.43, 6.488, 9.261], [6.643, 5.344, 6.144], [5.637, 10.237, 9.067], [2.336, 6.854, 8.461], [2.965, 3.714, 7.687], [6.07, 1.26, 8.698], [-0.131, 4.432, 12.62], [5.393, 7.939, 12.274], [10.417, 3.417, 6.754], [4.815, 8.59, 6.748], [9.952, 10.63, 12.656], [9.85, 0.458, 8.787], [9.883, 10.036, 11.175], [7.751, 4.07, 15.748], [1.925, 2.64, 12.65], [1.686, 7.184, 11.09], [3.967, 4.629, 5.481], [7.546, 1.38, 8.051], [0.984, 8.976, 9.353], [7.05, 10.397, 12.485], [3.644, 0.997, 6.963], [3.87, 9.921, 6.533], [9.304, 4.615, 6.524], [3.921, 1.426, 11.529], [1.226, 3.705, 5.772], [9.085, 5.715, 9.766], [8.926, 4.843, 11.984], [8.76, 9.914, 6.705], [3.258, 1.998, 5.716], [0.329, 10.327, 9.904], [8.437, 10.442, 13.336], [6.016, 2.151, 10.023], [7.799, 4.561, 13.106], [0.504, 3.257, 14.829], [2.073, 2.758, 8.639], [9.762, 3.168, 18.494], [2.361, 10.036, 22.471], [7.727, 10.226, 18.155], [3.421, 2.911, 15.7], [0.608, 8.921, 22.756], [9.204, 8.573, 18.859], [8.347, 11.063, 19.893], [6.257, 1.34, 12.572], [7.67, 6.922, 20.46], [9.763, 5.794, 18.573], [3.982, 3.4, 20.629], [9.747, 10.704, 17.668], [2.39, 1.896, 20.181], [2.44, 7.325, 20.076], [0.628, 8.616, 20.69], [9.359, 1.008, 23.859], [7.608, 5.106, 24.285], [4.106, 5.105, 24.293], [4.173, 5.918, 16.231], [7.61, 2.3, 24.234], [0.611, 10.36, 24.283], [3.987, 8.705, 20.548], [6.075, 1.06, 18.502], [0.919, 6.018, 20.444], [9.358, 10.036, 22.47], [7.607, 10.358, 24.285], [4.108, 7.548, 24.236], [2.36, 6.256, 23.861], [9.356, 2.258, 22.274], [2.361, 1.005, 23.862], [0.606, 7.55, 24.228], [1.852, 5.736, 15.023], [0.604, 2.301, 24.232], [9.316, 2.176, 20.212], [9.604, 7.127, 20.158], [0.975, 0.79, 15.941], [5.859, 1.006, 23.861], [2.361, 4.786, 22.47], [7.607, 3.67, 22.759], [7.536, 3.225, 20.583], [5.855, 4.787, 22.472], [2.36, 2.259, 22.279], [4.109, 10.357, 24.288], [0.778, 4.531, 19.021], [5.853, 7.51, 22.279], [5.242, 3.531, 18.262], [5.856, 10.037, 22.469], [0.706, 3.396, 20.663], [9.358, 7.508, 22.275], [7.607, 8.921, 22.759], [5.857, 6.255, 23.863], [1.833, 7.09, 16.615], [4.131, 6.139, 20.003], [0.451, 9.842, 19.036], [4.226, 8.212, 17.892], [4.455, 10.053, 18.739], [0.611, 5.108, 24.285], [2.36, 7.509, 22.278], [4.112, 2.3, 24.238], [0.56, 0.906, 20.312], [7.61, 7.547, 24.229], [2.504, 1.465, 16.816], [5.82, 7.396, 20.016], [9.36, 4.784, 22.47], [4.108, 8.919, 22.76], [0.61, 3.67, 22.758], [9.36, 6.256, 23.858], [6.176, 6.292, 18.286], [5.667, 2.439, 20.05], [5.509, 4.098, 14.488], [4.108, 3.669, 22.762], [5.857, 2.261, 22.278], [1.535, 8.177, 18.413], [2.049, 2.858, 18.356], [7.71, 0.972, 16.36], [5.153, 3.802, 11.692], [5.056, 8.206, 15.712], [9.551, 2.448, 16.342], [4.21, 0.945, 20.263], [3.515, 4.656, 14.74], [0.404, 9.68, 13.524], [2.707, 8.352, 15.469], [8.178, 6.538, 17.016], [10.069, 1.746, 12.805], [5.823, 2.271, 16.296], [1.814, 7.503, 13.262], [6.305, 9.166, 19.274], [4.415, 5.329, 18.154], [9.696, 9.566, 15.559], [2.343, 5.65, 18.17], [-0.062, 7.486, 16.052], [2.368, 10.769, 18.624], [4.238, 10.874, 16.755]]}, "run_times": ["melt and quench of 2 cells with the learned potential PET-MAD, 64 runs (165 atoms): 2,073 to 5,273 s each on 4 vCPUs (AMD EPYC, Intel Xeon).", "r²SCAN relaxation, 128 runs (165 atoms): 131 to 2,076 s each on 16 vCPUs (AMD EPYC, Intel Xeon).", "HSE06 single point, 4 runs (165 atoms): 405 to 463 s each on 16 vCPUs (AMD EPYC)."]}